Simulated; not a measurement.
{"formula": "InAl3P4", "space_group": "P-43m", "property": "a dopant's or impurity's charge states, levels and formation energy", "of": {"defect": "Cr on Al's site"}, "series": ["Guests on Al's site in InAl3P4 (P-43m)", "Cr on Al's site in different crystals"], "results": {"r²SCAN": {"method": {"name": "r²SCAN supercell at one k-point, searched from several starting structures in PBEsol, corrected for its size, and set against HSE06's band edges, with the energies of the states that are stable or nearly so from a larger supercell of 96 atoms", "program": "VASP 6.6.1 for the supercells and the alignment of the band edges, and our DFT code for the host's permittivities, gap in HSE06 and competing phases, with our own scripts for the search, the relaxations and the size correction", "known_error": "As it's run here, against 45 measured levels of 3d metals on a site (19 in Si or Ge), this method was 0.21 eV off on average, or 17% of the gap (101% at worst), and mostly too high, where guessing mid-gap is 24% off. Any that it didn't find in the gap (8) count as at its edge. That missed our pass mark, since it often mistook the change from one guest to another. As it's run here, 30 levels of 3d metals were 0.19 eV from measured ones on average, or 22% of their mean depth, and mostly too high. Any that it didn't find in the gap (1) count as at its edge. The tests of the method as it's run here weren't blind: the calculation, and our rules for which values count, were refined after results on those cases had been seen, though nothing was fitted to them. With earlier builds and no larger supercell, a blind test passed our mark on 28 levels of Ti to Cu, nearly all in tetrahedral semiconductors, whose depths were 0.18 eV from measured ones on average (21% of the mean depth), though both in gaps of over 3.5 eV were 0.8 eV too high. Formation energies were checked only for 8 interstitial 3d metals in Si, and were 0.43 eV (16%) from measured ones on average, and mostly too low.", "formation_energies": "They are VASP's, all lowered by 0.01 eV, which is our DFT code's difference from it on single points at a charge of 0, each with its own elements. That is because VASP's PAW files here are lighter."}, "values": {"host_band_gap_in_HSE06_eV": 2.4, "stable_charges": [1, 0, -1, -2], "transition_levels": [{"charges": "+1/0", "above_valence_band_eV": 0.64, "below_conduction_band_eV": 1.76}, {"charges": "0/-1", "above_valence_band_eV": 1.54, "below_conduction_band_eV": 0.86}, {"charges": "-1/-2", "above_valence_band_eV": 2.34, "below_conduction_band_eV": 0.06}], "formation_energy_with_fermi_level_at_valence_band_top_eV": {"+1": 0.83, "0": 1.47, "-1": 3.01, "-2": 5.35}, "formation_energy_with_fermi_level_in_mid_gap_eV": 1.47, "growth_for_these_energies": {"favours_the_defect": "most", "chemical_potentials_from_elements_at_0_K_eV": {"Cr": -0.4, "Al": -0.74}, "in_equilibrium_with": ["the phases into which the crystal would decompose, in its place", "solid CrP from the Materials Project", "solid AlP from the Materials Project"]}, "unpaired_electrons": {"+1": 2, "0": 3, "-1": 4, "-2": 5}, "capture_of_a_carrier": {"charge_before": -1, "captures": "hole", "zero_phonon_line_eV": 1.54, "relaxation_energy_eV": 0.18, "mean_phonon_energy_meV": 36, "huang_rhys_factor": 5.1, "classical_barrier_to_nonradiative_capture_eV": 2.55, "emission_peak_if_radiative_eV": 1.36, "emission_width_at_300_K_eV": 0.24}}, "bader_charges": {"method": "Bader's partition of r²SCAN's density in our DFT code, on VASP's structures and spins, in units of e. They are usually much smaller than formal charges.", "by_the_cell's_charge": {"+1": {"guest": 1.14, "atom_that_it_replaces": 2.2, "nearest_neighbours": [{"element": "P", "count": 4, "mean_charge": -1.5, "in_the_perfect_crystal": -1.89}]}, "0": {"guest": 1.12, "atom_that_it_replaces": 2.2, "nearest_neighbours": [{"element": "P", "count": 4, "mean_charge": -1.62, "in_the_perfect_crystal": -1.89}]}, "−1": {"guest": 1.02, "atom_that_it_replaces": 2.2, "nearest_neighbours": [{"element": "P", "count": 4, "mean_charge": -1.72, "in_the_perfect_crystal": -1.89}]}, "−2": {"guest": 0.83, "atom_that_it_replaces": 2.2, "nearest_neighbours": [{"element": "P", "count": 4, "mean_charge": -1.78, "in_the_perfect_crystal": -1.89}]}}}, "second_code": {"method": "Our DFT code repeated the stable states in r²SCAN as single points on VASP's structures and spins, with its own PAW files and its own energies of the elements. It then searched each for a lower electronic state, with the spin free and the atoms held. The structures, the band edges, any change in a larger supercell and any hydrogen-like estimate are taken from the first calculation, so those aren't checked.", "levels_above_valence_band": {"(+1/0)": {"VASP_eV": 0.64, "dft_eV": 0.66, "difference_as_percent_of_the_gap": 0.9}, "(0/−1)": {"VASP_eV": 1.54, "dft_eV": 1.55, "difference_as_percent_of_the_gap": 0.3}, "(−1/−2)": {"VASP_eV": 2.34, "dft_eV": 2.35, "difference_as_percent_of_the_gap": 0.5}}, "formation_energy_from_the_elements_in_mid_gap": {"VASP_eV": 1.82, "dft_eV": 1.81, "difference_as_percent": -0.8}, "search_by_charge": {"+1": "It found no state more than 0.05 eV lower.", "0": "It found no state more than 0.05 eV lower.", "−1": "It found no state more than 0.05 eV lower.", "−2": "It found no state more than 0.05 eV lower."}}}, "HSE06": {"method": {"name": "HSE06 supercell at one k-point, with the atoms relaxed from where r²SCAN left them after a search in PBEsol, and corrected for its size, with r²SCAN's changes of energy in a larger supercell of 96 atoms", "program": "Our DFT code, after the semilocal runs in VASP 6.6.1, with our own scripts for the search, the relaxations and the size correction", "known_error": "As it's run here, against 45 measured levels of 3d metals on a site (19 in Si or Ge), this method was 0.18 eV off on average, or 16% of the gap (101% at worst), where guessing mid-gap is 24% off. Any that it didn't find in the gap (7) count as at its edge. That missed our pass mark, since it often mistook the change from one guest to another. As it's run here, 30 levels of 3d metals were 0.18 eV from measured ones on average, or 21% of their mean depth. Any that it didn't find in the gap (5) count as at its edge. The tests of the method as it's run here weren't blind: the calculation, and our rules for which values count, were refined after results on those cases had been seen, though nothing was fitted to them."}, "values": {"host_band_gap_eV": 2.4, "stable_charges": [1, 0, -1, -2], "transition_levels": [{"charges": "+1/0", "above_valence_band_eV": 0.28, "below_conduction_band_eV": 2.12}, {"charges": "0/-1", "above_valence_band_eV": 1.27, "below_conduction_band_eV": 1.13}, {"charges": "-1/-2", "above_valence_band_eV": 2.38, "below_conduction_band_eV": 0.02}], "capture_of_a_carrier": {"charge_before": -1, "captures": "hole", "zero_phonon_line_eV": 1.27, "relaxation_energy_eV": 0.21, "mean_phonon_energy_meV": 36, "huang_rhys_factor": 5.7, "classical_barrier_to_nonradiative_capture_eV": 1.37, "emission_peak_if_radiative_eV": 1.06, "emission_width_at_300_K_eV": 0.26}}}, "DD-RSH-CAM": {"method": {"name": "DD-RSH-CAM supercell at one k-point, with the atoms relaxed from where r²SCAN left them after a search in PBEsol, and corrected for its size, with r²SCAN's changes of energy in a larger supercell of 96 atoms", "program": "Our DFT code, after the semilocal runs in VASP 6.6.1, with our own scripts for the search, the relaxations and the size correction", "known_error": "As it's run here, against 42 measured levels of 3d metals on a site (19 in Si or Ge), this method was 0.23 eV off on average, or 19% of the gap (89% at worst), where guessing mid-gap is 24% off. Any that it didn't find in the gap (7) count as at its edge. That missed our pass mark, since it often mistook the change from one guest to another. It gave no value for 3 more. As it's run here, 27 levels of 3d metals were 0.44 eV from measured ones on average, or 51% of their mean depth. We count that as a miss. Any that it didn't find in the gap (7) count as at its edge. It gave no value for 3 more, which may be the harder ones. The tests of the method as it's run here weren't blind: the calculation, and our rules for which values count, were refined after results on those cases had been seen, though nothing was fitted to them."}, "values": {"host_band_gap_eV": 2.55, "stable_charges": [1, 0, -1], "transition_levels": [{"charges": "+1/0", "above_valence_band_eV": 0.08, "below_conduction_band_eV": 2.47}, {"charges": "0/-1", "above_valence_band_eV": 1.05, "below_conduction_band_eV": 1.5}], "capture_of_a_carrier": {"charge_before": 0, "captures": "electron", "zero_phonon_line_eV": 1.5, "relaxation_energy_eV": 0.25, "mean_phonon_energy_meV": 39, "huang_rhys_factor": 6.5, "classical_barrier_to_nonradiative_capture_eV": 1.55, "emission_peak_if_radiative_eV": 1.25, "emission_width_at_300_K_eV": 0.29}}}}, "formation_energy_from_the_elements_in_mid_gap": {"about": "The guest comes from its element at 0 K, and any atom that it replaces returns to its own, so no compound limits their chemical potentials. The Fermi level is in the middle of HSE06's gap, and each method has its own lowest charge there. The elements have r²SCAN's structures and magnetic orders in each method, but for weak moments and moves worth under 0.05 eV, and any change that r²SCAN found in a larger supercell is added in each. Unless it's noted otherwise, the r²SCAN and rev-vdW-DF2 values are VASP's, shifted by our DFT code's difference from it on single points in r²SCAN. The HSE06 value comes from the same code and supercells as its levels, with no dispersion forces. The rev-vdW-DF2 value comes from single points in VASP on r²SCAN's structures and spins, at each charge within 0.5 eV of the lowest in r²SCAN. HSE06's and rev-vdW-DF2's formation energies haven't been checked against measurements. HSE06's value rests on elemental Cr, and a hybrid is poorly suited to a magnetic metal.", "r²SCAN": {"program": "VASP, shifted towards our DFT code", "charge": 0, "energy_eV": 1.81}, "HSE06": {"program": "our DFT code", "charge": 0, "energy_eV": 1.73, "by_charge_with_fermi_level_at_valence_band_top_eV": {"+1": 1.45, "0": 1.73, "−1": 3.0, "−2": 5.39}}, "rev-vdW-DF2": {"program": "VASP, shifted towards our DFT code", "charge": 0, "energy_eV": 2.08}, "agreement": {"on_the_sign": "they agree", "spread_eV": 0.35, "spread_as_percent_of_the_mean_size": 19}}, "explaining_quantities": {"about": "These are for the first supercell, and the charges that came out stable, except those whose energy is only an estimate. Each functional relaxes from the last one's structure, and stops once it's predicted to gain under 8 meV more (16 in r²SCAN, after its first step), so distances may be a few hundredths of an Å off its own minimum, or still the last one's. One k-point can split bonds that should be equal, by as much as 6% for a soft centre in a narrow gap, and so a splitting of that size doesn't show a real distortion. A guest's move off its site may be false too. Orbitals are Kohn–Sham ones at the supercell's one k-point, which misses the band edges, and count from that functional's own valence-band top with no correction for the cell's charge, so they aren't transition levels. The nearest atoms needn't all be bonded.", "host_band_edges_on_r²SCAN's_structure_with_the_mean_potentials_aligned": {"r²SCAN": {"valence_band_top_eV": 0.0, "conduction_band_bottom_eV": 2.06}, "HSE06": {"valence_band_top_eV": -0.28, "conduction_band_bottom_eV": 2.12}}, "host_static_permittivity_in_r²SCAN_principal_values": [10.2, 10.2, 10.2], "r²SCAN": {"moments_and_shares": "within VASP's atomic spheres", "nearest_atoms_of_the_replaced_atom_Å": {"P": [2.38, 2.38, 2.38, 2.38]}, "by_charge": {"+1": {"nearest_atoms_Å": {"P": [2.33, 2.33, 2.33, 2.33]}, "guest_off_its_site_Å": 0.01, "largest_move_of_a_host_atom_Å": 0.07, "the_cell's_moment_μB": 2, "moment_on_the_guest_μB": 2.3, "highest_filled_orbital": {"eV": -0.38, "percent_on_the_guest": 24}, "lowest_empty_orbital": {"eV": 0.55, "percent_on_the_guest": 63}}, "0": {"nearest_atoms_Å": {"P": [2.38, 2.38, 2.38, 2.38]}, "guest_off_its_site_Å": 0.02, "largest_move_of_a_host_atom_Å": 0.1, "the_cell's_moment_μB": 3, "moment_on_the_guest_μB": 2.82, "highest_filled_orbital": {"eV": 0.41, "percent_on_the_guest": 62}, "lowest_empty_orbital": {"eV": 1.17, "percent_on_the_guest": 65}}, "-1": {"nearest_atoms_Å": {"P": [2.42, 2.42, 2.42, 2.42]}, "guest_off_its_site_Å": 0.01, "largest_move_of_a_host_atom_Å": 0.1, "the_cell's_moment_μB": 4, "moment_on_the_guest_μB": 3.2, "highest_filled_orbital": {"eV": 1.12, "percent_on_the_guest": 68}, "lowest_empty_orbital": {"eV": 1.64, "percent_on_the_guest": 72}}, "-2": {"nearest_atoms_Å": {"P": [2.43, 2.43, 2.44, 2.44]}, "guest_off_its_site_Å": 0.01, "largest_move_of_a_host_atom_Å": 0.07, "the_cell's_moment_μB": 5, "moment_on_the_guest_μB": 3.49, "highest_filled_orbital": {"eV": 1.75, "percent_on_the_guest": 76}, "lowest_empty_orbital": {"eV": 2.56, "percent_on_the_guest": 3}}}}, "HSE06": {"moments_and_shares": "Hirshfeld's and Voronoi's, in our DFT code", "nearest_atoms_of_the_replaced_atom_Å": {"P": [2.38, 2.38, 2.38, 2.38]}, "by_charge": {"+1": {"nearest_atoms_Å": {"P": [2.34, 2.34, 2.34, 2.35]}, "guest_off_its_site_Å": 0.01, "largest_move_of_a_host_atom_Å": 0.06, "the_cell's_moment_μB": 2, "moment_on_the_guest_μB": 2.74, "highest_filled_orbital": {"eV": -0.47, "percent_on_the_guest": 3}, "lowest_empty_orbital": {"eV": 0.87, "percent_on_the_guest": 40}}, "0": {"nearest_atoms_Å": {"P": [2.39, 2.39, 2.39, 2.4]}, "guest_off_its_site_Å": 0.02, "largest_move_of_a_host_atom_Å": 0.11, "the_cell's_moment_μB": 3, "moment_on_the_guest_μB": 3.17, "highest_filled_orbital": {"eV": -0.01, "percent_on_the_guest": 23}, "lowest_empty_orbital": {"eV": 1.62, "percent_on_the_guest": 45}}, "-1": {"nearest_atoms_Å": {"P": [2.44, 2.44, 2.44, 2.44]}, "guest_off_its_site_Å": 0.0, "largest_move_of_a_host_atom_Å": 0.12, "the_cell's_moment_μB": 4, "moment_on_the_guest_μB": 3.62, "highest_filled_orbital": {"eV": 0.69, "percent_on_the_guest": 36}, "lowest_empty_orbital": {"eV": 2.39, "percent_on_the_guest": 52}}, "-2": {"nearest_atoms_Å": {"P": [2.45, 2.45, 2.45, 2.45]}, "guest_off_its_site_Å": 0.0, "largest_move_of_a_host_atom_Å": 0.08, "the_cell's_moment_μB": 5, "moment_on_the_guest_μB": 4.09, "highest_filled_orbital": {"eV": 1.57, "percent_on_the_guest": 52}, "lowest_empty_orbital": {"eV": 2.94, "percent_on_the_guest": 1}}}}, "DD-RSH-CAM": {"moments_and_shares": "Hirshfeld's and Voronoi's, in our DFT code", "nearest_atoms_of_the_replaced_atom_Å": {"P": [2.38, 2.38, 2.38, 2.38]}, "by_charge": {"+1": {"nearest_atoms_Å": {"P": [2.37, 2.38, 2.37, 2.38]}, "guest_off_its_site_Å": 0.02, "largest_move_of_a_host_atom_Å": 0.05, "the_cell's_moment_μB": 2, "moment_on_the_guest_μB": 3.19, "highest_filled_orbital": {"eV": -0.49, "percent_on_the_guest": 1}, "lowest_empty_orbital": {"eV": 1.02, "percent_on_the_guest": 35}}, "0": {"nearest_atoms_Å": {"P": [2.41, 2.42, 2.42, 2.42]}, "guest_off_its_site_Å": 0.03, "largest_move_of_a_host_atom_Å": 0.11, "the_cell's_moment_μB": 3, "moment_on_the_guest_μB": 3.34, "highest_filled_orbital": {"eV": -0.23, "percent_on_the_guest": 9}, "lowest_empty_orbital": {"eV": 1.82, "percent_on_the_guest": 44}}, "-1": {"nearest_atoms_Å": {"P": [2.47, 2.47, 2.47, 2.47]}, "guest_off_its_site_Å": 0.01, "largest_move_of_a_host_atom_Å": 0.13, "the_cell's_moment_μB": 4, "moment_on_the_guest_μB": 3.72, "highest_filled_orbital": {"eV": 0.34, "percent_on_the_guest": 21}, "lowest_empty_orbital": {"eV": 3.01, "percent_on_the_guest": 28}}}}}, "structure": {"host": {"relaxed_in": "r²SCAN", "relaxed_by": "our DFT code", "cell": {"a": 5.579}, "sites": [["In", "1a", 0, 0, 0], ["Al", "3c", 0, 0.5, 0.5], ["P", "4e", 0.261, 0.261, 0.261]], "starting_structure": "an ordered model of a disordered alloy, made by putting other elements into a structure from the Materials Project or the Crystallography Open Database and relaxing it with the learned potential PET-OMat"}, "defect_in_r²SCAN": {"supercell_vectors_Å": [[-5.579, -5.579, 5.579], [-5.579, 5.579, 5.579], [-5.579, 0.0, -11.159]], "the_16_nearest_atoms_from_the_guest_by_charge_Å": {"+1": [["P", 1.45, 1.29, 1.28], ["P", -1.44, 1.29, -1.29], ["P", 1.44, -1.29, -1.3], ["P", -1.44, -1.3, 1.29], ["In", 0.04, -2.78, 2.77], ["In", -0.01, 2.78, 2.78], ["In", -0.03, -2.78, -2.78], ["In", 0.02, 2.78, -2.79], ["Al", -2.8, -2.79, -0.03], ["Al", -2.8, 0.03, 2.79], ["Al", 2.8, -2.79, 0.02], ["Al", -2.8, 2.8, 0.03], ["Al", -2.8, -0.04, -2.8], ["Al", 2.81, -0.04, 2.79], ["Al", 2.8, 0.03, -2.8], ["Al", 2.81, 2.8, -0.04]], "0": [["P", 1.54, -1.27, -1.3], ["P", -1.53, -1.27, 1.31], ["P", 1.53, 1.31, 1.27], ["P", -1.52, 1.32, -1.28], ["In", -0.01, -2.71, -2.72], ["In", 0.02, -2.71, 2.72], ["In", 0.03, 2.76, 2.73], ["In", -0.02, 2.76, -2.74], ["Al", -2.84, -2.77, 0.01], ["Al", -2.83, 0.01, -2.77], ["Al", 2.85, -2.77, -0.01], ["Al", 2.84, 0.01, 2.78], ["Al", -2.84, 0.03, 2.8], ["Al", 2.84, 0.03, -2.8], ["Al", -2.83, 2.82, 0.03], ["Al", 2.83, 2.82, -0.03]], "-1": [["P", -1.52, -1.29, 1.37], ["P", 1.52, -1.29, -1.37], ["P", -1.52, 1.28, -1.38], ["P", 1.53, 1.28, 1.37], ["In", 0.03, 2.73, 2.76], ["In", -0.02, 2.73, -2.76], ["In", -0.02, -2.74, 2.76], ["In", 0.03, -2.74, -2.76], ["Al", -2.79, 2.75, -0.01], ["Al", 2.8, 2.74, 0.02], ["Al", -2.79, -2.75, 0.02], ["Al", 2.8, -2.75, -0.02], ["Al", -2.83, 0.0, -2.83], ["Al", 2.83, 0.0, 2.83], ["Al", -2.84, -0.03, 2.82], ["Al", 2.85, -0.03, -2.82]], "-2": [["P", -1.51, -1.35, 1.34], ["P", 1.51, -1.35, -1.35], ["P", 1.52, 1.36, 1.34], ["P", -1.51, 1.36, -1.35], ["In", 0.04, 2.76, 2.74], ["In", -0.03, 2.76, -2.76], ["In", -0.04, -2.77, 2.75], ["In", 0.05, -2.77, -2.76], ["Al", -2.8, -0.04, 2.77], ["Al", 2.79, 0.04, 2.78], ["Al", 2.8, -0.04, -2.78], ["Al", -2.79, 0.04, -2.78], ["Al", -2.79, 2.79, -0.03], ["Al", 2.79, 2.79, 0.02], ["Al", 2.8, -2.79, -0.05], ["Al", -2.8, -2.79, 0.05]]}}}, "notes": {"on all the methods": ["Charges from +3 to −3 were calculated, in a supercell of 48 atoms whose images lie 9.7 Å apart. There, at one mean-value k-point, away from Γ, VASP relaxed 56 defect structures with PBEsol, and then, with r²SCAN, the best at each charge that the defect held. A relaxation stops, often at its first step in the second functional, once it is predicted to gain under 4 meV more in the first or 8 meV in the second (16 after its first step), and that gain is counted. One that runs out of steps may have up to 50 meV left. The size correction (after Kumagai and Oba) uses a static permittivity of 10.2. Of the structures in PBEsol, 20 began from random distortions, at charges of +2, +1, 0, −1 and −2. Where PBEsol left other forms near the best there, the lowest few were relaxed in r²SCAN too. That stage found no clearly lower state that is counted.", "Only the nearest neighbours are listed, so longer bonds may be left out.", "Every value leaves out spin–orbit coupling, which in r²SCAN narrows the host's gap by 0.04 eV (2%).", "The host was relaxed with its symmetry kept. On a coarser k-mesh that both codes took, VASP's gap with the supercell's PAW files differs from our DFT code's in HSE06 by +0.001 eV (+0.1%), and in DD-RSH-CAM by +0.004 eV (+0.1%).", "DD-RSH-CAM's share of exact exchange comes from the electronic permittivity in r²SCAN, and wasn't made self-consistent. Fitted to the screening in the random-phase approximation on r²SCAN's bands, its inverse range is 1.23 Å⁻¹.", "The search can still miss a lower structure. In 91 settled defects of a random sample, twelve further random starting structures at each charge that they held lowered the least energy at some Fermi level by over 0.1 eV in 11, in r²SCAN's first supercell. The median of those falls was 0.4 eV (17% of the gap), and the largest 1.9 eV. Counting unstable charges too, 27 of 424 states fell by over 0.1 eV. This record's values include no such further random structures.", "To scale any error here, 0.1 eV is 4.2% of this crystal's gap in HSE06. The tests and other runs of ours that the methods' notes cite mostly used earlier builds of the programs."], "on r²SCAN": ["Aligned by the mean electrostatic potential, HSE06's valence-band top lies 0.28 eV below r²SCAN's, and its conduction-band bottom 0.06 eV above r²SCAN's, whose gap is 2.06 eV with the supercell's settings. Unless it is said below, a deep level stays put while those edges move, so its depth changes by that edge's shift.", "With r²SCAN, VASP also relaxed the states that are stable or nearly so in a larger supercell, of 96 atoms whose images lie 13.7 Å apart, and corrected them likewise. That changed their energies by −0.08 eV at +1, −0.02 eV at 0, 0.00 eV at −1 and −0.03 eV at −2. The results include those changes, while the structures and the relaxation that follows a capture are the first cell's. Any other charge takes the change of the nearest one that was repeated. Counting from the valence-band top, the first cell alone gave (+1/0) at 0.58 eV; (0/−1) at 1.52 eV; (−1/−2) at 2.37 eV.", "At a charge of +1, with two unpaired electrons and 83% of the atoms' spin on one Cr, it has 4 P at 2.33 Å, where Al had 4 P at 2.38 Å. At a charge of 0, with three unpaired electrons and 88% of the atoms' spin on one Cr, it has 4 P at 2.38 Å, where Al had 4 P at 2.38 Å. At a charge of −1, with four unpaired electrons and 91% of the atoms' spin on one Cr, it has 4 P at 2.42 Å, where Al had 4 P at 2.38 Å. At a charge of −2, with five unpaired electrons and 90% of the atoms' spin on one Cr, it has 4 P at 2.43 Å, where Al had 4 P at 2.38 Å.", "These energies put the crystal 12 meV per atom above its competing phases of other formulas, which is within the functional's error, so it is taken as level with them, which narrows the chemical potentials' range or fixes them.", "At a charge of −1 the defect can capture a hole from the valence-band top, which frees 1.54 eV. The atoms then move, by 1.8 amu^½ Å in mass-weighted distance, and give 0.18 eV to phonons, so the emission peaks at 1.36 eV. Of that relaxation, 0.05 eV is the correction for the cell's size, mostly for the ions' polarisation beyond it. The motion and its forces are only those within the cell. By the forces that set off that motion, the phonons' mean energy is 36 meV, and so the Huang–Rhys factor is 5.1. That makes the band 0.19 eV wide at half its height in the cold, and 0.24 eV at 300 K. The two states' parabolas cross 2.6 eV up, which is the classical barrier to capture without light. Any error in HSE06's gap passes into these energies. Stiff modes rule the phonons' mean energy, so the Huang–Rhys factor is a lower bound. This isn't the light of a transition within Cr's own d or f shells, which wasn't calculated. In our tests of an earlier version of this method in GaN, emission peaks were 0.15 to 0.9 eV too low, or 4 to 26% of its gap.", "Where Cr has a partly filled d or f shell, its levels are less sure, since r²SCAN misplaces such a shell. That near the conduction-band bottom, and at so high a charge, (−1/−2) may not lie in the gap at all, given the error of the correction for the cell's size.", "With the Fermi level at the valence-band top, the formation energy is 2.40 eV at a charge of +3. By these runs that charge is never stable, and in a larger cell the defect may not keep it.", "No formation energy is given at a charge of −3, where the spin that lay lowest in PBEsol had some of its charge in a band, so that the one that was kept may be an excited state.", "HSE06 often makes so wide a gap too narrow, by a few tenths of an eV or, in the widest, by over 2 eV, so levels may lie further from one edge or both than is given, and one just inside the true gap may be missed. The edges' error also passes into the formation energies of charged states, and of those with a shallow or localised carrier.", "The chemical potentials rest on energies at 0 K in r²SCAN, by our DFT code, of the elements, the host and any competing phases, each relaxed within its symmetry and searched for lower magnetic states in small cells. Those phases were picked from lists of known and predicted crystals by earlier calculations and learned potentials' estimates, so one may have been missed. Unmeasured cells that seem to be only the host with a little of the guest weren't counted.", "The formation energy depends only on the difference between the two chemical potentials, and other pairs may give the same."], "on HSE06": ["Our DFT code then relaxed the perfect cell and nine of the defect's structures in HSE06, on the same lattice. The perfect cell's atoms moved by up to 0.01 Å, which gained 0.00 eV, and the defect's structures were given the same moves beforehand. The valence-band top and the gap of 2.40 eV are HSE06's by our DFT code for the crystal's own cell, whose atoms were relaxed likewise, but on a k-mesh and with its symmetry kept. That hardly changed the gap.", "At each structure's end our DFT code searched for a lower electronic state, with the net spin free. The atoms were held in that search, so it can miss a state that is lower only once they have moved. At a charge of +3 it found a state 0.43 eV lower, with a net moment of 0.0 μB, which isn't counted, since a carrier is in a band or a wide orbital there, which gains too much by exchange with itself in so small a cell. At a charge of −3 it found a state 2.34 eV lower, with a net moment of 4.0 μB, which isn't counted, since a carrier is in a band or a wide orbital there, which gains too much by exchange with itself in so small a cell.", "With r²SCAN, VASP also relaxed the states that are stable or nearly so in a larger supercell, of 96 atoms whose images lie 13.7 Å apart, and corrected them likewise. That changed their energies by −0.08 eV at +1, −0.02 eV at 0, 0.00 eV at −1 and −0.03 eV at −2. HSE06 wasn't run in that cell, and its energies at those charges are given the same changes. Any other charge takes the change of the nearest one that was repeated.", "As the Fermi level rises through the gap, the defect's charge goes from +1 to 0, then −1, then −2. (+1/0) lies 0.28 eV above the valence-band top and 2.12 eV below the conduction-band bottom. (0/−1) lies 1.27 eV above the valence-band top and 1.13 eV below the conduction-band bottom. (−1/−2) lies 2.38 eV above the valence-band top and 0.02 eV below the conduction-band bottom.", "Counting from the valence-band top, the study from r²SCAN's energies, in the same gap, has (+1/0) at 0.64 eV; (0/−1) at 1.54 eV; (−1/−2) at 2.34 eV.", "At a charge of +1, with two unpaired electrons and 79% of the atoms' spin on one Cr, it has 4 P at 2.34 Å, where Al had 4 P at 2.38 Å. At a charge of 0, with three unpaired electrons and 91% of the atoms' spin on one Cr, it has 4 P at 2.39 Å, where Al had 4 P at 2.38 Å. At a charge of −1, with four unpaired electrons and 90% of the atoms' spin on one Cr, it has 4 P at 2.44 Å, where Al had 4 P at 2.38 Å. At a charge of −2, with five unpaired electrons and 82% of the atoms' spin on one Cr, it has 4 P at 2.45 Å, where Al had 4 P at 2.38 Å.", "The defect's own relaxation in HSE06 gained 0.03 eV at +3, 0.04 eV at +2, 0.01 eV at +1, 0.01 eV at 0, 0.01 eV at −1, 0.01 eV at −2 and 0.04 eV at −3.", "At a charge of −1 the defect can capture a hole from the valence-band top, which frees 1.27 eV. The atoms then move, by 1.9 amu^½ Å in mass-weighted distance, and give 0.21 eV to phonons, so the emission peaks at 1.06 eV. Of that relaxation, 0.05 eV is the correction for the cell's size, mostly for the ions' polarisation beyond it. The motion and its forces are only those within the cell. By the forces that set off that motion, the phonons' mean energy is 36 meV, and so the Huang–Rhys factor is 5.7. That makes the band 0.20 eV wide at half its height in the cold, and 0.26 eV at 300 K. The two states' parabolas cross 1.4 eV up, which is the classical barrier to capture without light. Any error in HSE06's gap passes into these energies. Stiff modes rule the phonons' mean energy, so the Huang–Rhys factor is a lower bound. This isn't the light of a transition within Cr's own d or f shells, which wasn't calculated. This hybrid's light, as it's calculated here, wasn't checked against measurement.", "Where Cr has a partly filled d or f shell, its levels are less sure, since its starting structures and spins come from semilocal functionals, and a hybrid too can misplace such a shell. That near the conduction-band bottom, and at so high a charge, (−1/−2) may not lie in the gap at all, given the error of the correction for the cell's size.", "HSE06 often makes so wide a gap too narrow, by a few tenths of an eV or, in the widest, by over 2 eV, so levels may lie further from one edge or both than is given, and one just inside the true gap may be missed."], "on DD-RSH-CAM": ["Our DFT code then relaxed the perfect cell and nine of the defect's structures in DD-RSH-CAM, on the same lattice. The perfect cell's atoms hardly moved. The valence-band top and the gap of 2.55 eV are DD-RSH-CAM's by our DFT code for the crystal's own cell, whose atoms were relaxed likewise, but on a k-mesh and with its symmetry kept. That hardly changed the gap. DD-RSH-CAM's share of exact exchange falls from 100% at short range to 13% at long range, which is the inverse of the crystal's electronic permittivity, and is half way between at 0.4 Å.", "At each structure's end our DFT code searched for a lower electronic state, with the net spin free. The atoms were held in that search, so it can miss a state that is lower only once they have moved. At a charge of +3 it found a state 1.45 eV lower, with a net moment of 0.0 μB, which isn't counted, since a carrier is in a band or a wide orbital there, which gains too much by exchange with itself in so small a cell.", "With r²SCAN, VASP also relaxed the states that are stable or nearly so in a larger supercell, of 96 atoms whose images lie 13.7 Å apart, and corrected them likewise. That changed their energies by −0.08 eV at +1, −0.02 eV at 0, 0.00 eV at −1 and −0.03 eV at −2. DD-RSH-CAM wasn't run in that cell, and its energies at those charges are given the same changes. Any other charge takes the change of the nearest one that was repeated.", "As the Fermi level rises through the gap, the defect's charge goes from +1 to 0, then −1. (+1/0) lies 0.08 eV above the valence-band top and 2.47 eV below the conduction-band bottom. (0/−1) lies 1.05 eV above the valence-band top and 1.50 eV below the conduction-band bottom.", "Counting from the valence-band top, the study from r²SCAN's energies, in HSE06's gap of 2.4 eV, has (+1/0) at 0.64 eV; (0/−1) at 1.54 eV; (−1/−2) at 2.34 eV. That puts (+1/0) 1.76 eV, (0/−1) 0.86 eV and (−1/−2) 0.06 eV below HSE06's conduction-band bottom.", "At a charge of +1, with two unpaired electrons and 73% of the atoms' spin on one Cr, it has 4 P at 2.38 Å, where Al had 4 P at 2.38 Å. At a charge of 0, with three unpaired electrons and 90% of the atoms' spin on one Cr, it has 4 P at 2.42 Å, where Al had 4 P at 2.38 Å. At a charge of −1, with four unpaired electrons and 93% of the atoms' spin on one Cr, it has 4 P at 2.47 Å, where Al had 4 P at 2.38 Å.", "In DD-RSH-CAM some of the charge is in a band at a charge of +2 and −3, so those are left out.", "The defect's own relaxation in DD-RSH-CAM gained 0.04 eV at +3, 0.06 eV at +1, 0.03 eV at 0, 0.06 eV at −1 and 0.03 eV at −2.", "At a charge of 0 the defect can capture an electron from the conduction-band bottom, which frees 1.50 eV. The atoms then move, by 2.0 amu^½ Å in mass-weighted distance, and give 0.25 eV to phonons, so the emission peaks at 1.25 eV. Of that relaxation, 0.06 eV is the correction for the cell's size, mostly for the ions' polarisation beyond it. The motion and its forces are only those within the cell. By the forces that set off that motion, the phonons' mean energy is 39 meV, and so the Huang–Rhys factor is 6.5. That makes the band 0.23 eV wide at half its height in the cold, and 0.29 eV at 300 K. The two states' parabolas cross 1.6 eV up, which is the classical barrier to capture without light. Any error in DD-RSH-CAM's gap passes into these energies. Stiff modes rule the phonons' mean energy, so the Huang–Rhys factor is a lower bound. This isn't the light of a transition within Cr's own d or f shells, which wasn't calculated. This hybrid's light, as it's calculated here, wasn't checked against measurement.", "Where Cr has a partly filled d or f shell, its levels are less sure, since its starting structures and spins come from semilocal functionals, and a hybrid too can misplace such a shell.", "The level (+1/0) lies so near the valence-band top that the charge +1 may not be stable."]}, "run_times": ["HSE06 single point, with a search for lower states, in our DFT code, 2 runs (48 atoms): 119 to 131 s each on 8 vCPUs (AMD EPYC, Intel Xeon).", "HSE06 relaxation, with a search for lower states, in our DFT code, 10 runs (48 atoms): 158 to 633 s each on 8 vCPUs (AMD EPYC, Intel Xeon).", "HSE06 band edges of the host in our DFT code, 2 runs (8 atoms): 9 to 11 s each on 16 vCPUs (AMD EPYC).", "HSE06 relaxation of the host's own cell in our DFT code (8 atoms): 13 s on 8 vCPUs (AMD EPYC).", "DD-RSH-CAM single point, with a search for lower states, in our DFT code, 2 runs (48 atoms): 401 to 577 s each on 8 vCPUs (AMD EPYC, Intel Xeon).", "DD-RSH-CAM relaxation, with a search for lower states, in our DFT code, 11 runs (48 atoms): 294 to 2,628 s each on 8 vCPUs (AMD EPYC, Intel Xeon).", "DD-RSH-CAM band edges of the host in our DFT code, 2 runs (8 atoms): 11 to 13 s each on 16 vCPUs (AMD EPYC).", "DD-RSH-CAM relaxation of the host's own cell in our DFT code (8 atoms): 36 s on 8 vCPUs (Intel Xeon).", "HSE06 single point of a reference in our DFT code, 2 runs (1 to 2 atoms): 7 to 29 s each on 8 vCPUs (AMD EPYC).", "r²SCAN single point, with a search for lower states, in our DFT code, 5 runs (48 atoms): 37 to 76 s each on 8 vCPUs (AMD EPYC, Intel Xeon).", "r²SCAN single point of a reference in our DFT code, 2 runs (1 to 2 atoms): 4 to 8 s each on 8 vCPUs (AMD EPYC)."]}